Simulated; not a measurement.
{"formula": "C12H10Cu3I3N6", "space_group": "P-1", "property": "Bader charges", "method": {"name": "r²SCAN+rVV10, with Bader's analysis of the density", "program": "our DFT code", "known_error": "In our tests on over 100 crystals, our DFT code's and VASP's mean charges of an element differed by 0.01 e in the median, and by about 0.3 e at most, in perchlorates, where our DFT code's match a calculation with all the electrons."}, "notes": ["Sites are numbered by element in the order of the structure's list, and are given only where an element's atoms differ by 0.05 e or more.", "A Bader charge is not an oxidation state: in a salt it's usually smaller, and in an alloy it also counts how the atoms share the space.", "Our own script averages the atoms' charges, and gives any maximum of the density on a bond between two like atoms of a non-metal or metalloid to those atoms.", "The values leave out spin–orbit coupling.", "The remaining notes are on the crystal's structure and ground state.", "r²SCAN binds monovalent Cu in halides too weakly against divalent Cu and the metal, by 0.3 to 0.5 eV for each Cu atom in our tests against measurement. So it makes the real CuCl, CuBr and CuI unstable, and halides with less Cu too stable.", "r²SCAN+rVV10 puts Cu's and Ag's filled d levels too high, so such a compound's gap is typically 0.6 to 1.1 eV too narrow, and can close."], "values": {"mean_charges_e": {"Cu": 0.49, "C": 0.36, "N": -0.98, "H": 0.15, "I": -0.47}, "charges_of_unlike_sites_e": {"Cu1": 0.56, "Cu2": 0.61, "Cu3": 0.32, "C1": 1.04, "C2": 1.07, "C3": 0.04, "C4": 0.56, "C5": -0.02, "C6": 0.55, "C7": 0.0, "C8": 0.51, "C9": 0.03, "C10": -0.01, "C11": 0.53, "C12": 0.0, "N1": -0.79, "N2": -0.79, "N3": -1.33, "N4": -0.96, "N5": -1.32, "N6": -0.68, "H1": 0.1, "H2": 0.09, "H3": 0.07, "H4": 0.08, "H5": 0.1, "H6": 0.08, "H7": 0.4, "H8": 0.1, "H9": 0.08, "H10": 0.43, "I1": -0.48, "I2": -0.5, "I3": -0.44}, "mean_basin_volumes_Å3": {"Cu": 15.7, "C": 9.4, "N": 12.9, "H": 6.0, "I": 45.4}}, "structure": {"cell": {"a": 7.328, "b": 7.7, "c": 15.88, "alpha": 78.82, "beta": 88.84, "gamma": 89.67}, "sites": [["Cu", "2i", 0.1648, 0.2715, 0.1752], ["Cu", "2i", 0.1799, 0.4272, 0.3751], ["Cu", "2i", 0.2661, 0.9914, 0.2706], ["C", "2i", 0.1305, 0.3803, 0.7115], ["C", "2i", 0.155, 0.4891, 0.8281], ["C", "2i", 0.1586, 0.2776, 0.6446], ["C", "2i", 0.1624, 0.3699, 0.56], ["C", "2i", 0.1758, 0.0937, 0.6599], ["C", "2i", 0.1939, 0.3962, 0.9855], ["C", "2i", 0.1949, 0.0113, 0.59], ["C", "2i", 0.1962, 0.1127, 0.508], ["C", "2i", 0.2153, 0.5224, 0.9105], ["C", "2i", 0.2908, 0.6861, 0.9151], ["C", "2i", 0.321, 0.5817, 0.0656], ["C", "2i", 0.3473, 0.7143, 0.9939], ["N", "2i", 0.015, 0.5145, 0.7068], ["N", "2i", 0.0298, 0.5827, 0.7804], ["N", "2i", 0.1802, 0.2903, 0.4925], ["N", "2i", 0.2197, 0.3609, 0.7874], ["N", "2i", 0.2431, 0.426, 0.0622], ["N", "2i", 0.3565, 0.2408, 0.8193], ["H", "2i", 0.1323, 0.2684, 0.9849], ["H", "2i", 0.1547, 0.5134, 0.5459], ["H", "2i", 0.1709, 0.0161, 0.7245], ["H", "2i", 0.2086, 0.8689, 0.5986], ["H", "2i", 0.212, 0.0519, 0.4522], ["H", "2i", 0.3084, 0.7854, 0.8572], ["H", "2i", 0.2961, 0.1202, 0.8385], ["H", "2i", 0.3631, 0.5996, 0.1284], ["H", "2i", 0.4109, 0.8371, 1.0008], ["H", "2i", 0.448, 0.2349, 0.7703], ["I", "2i", 0.1049, 0.9666, 0.133], ["I", "2i", 0.3415, 0.7308, 0.3868], ["I", "2i", 0.4312, 0.2758, 0.287]], "relaxed_in": "r²SCAN+rVV10", "starting_structure": "a measured one from the Crystallography Open Database"}, "ground_state": {"method": "r²SCAN+rVV10", "program": "our DFT code", "energy_above_hull_meV_per_atom": 238, "magnetic_order": "none"}, "notes_on_the_results": {"notes": ["The remaining notes are on the crystal's structure and ground state.", "Its volume ends 6% smaller than in the measured structure from which it began. The calculation leaves out thermal and zero-point expansion."]}, "run_times": {"this_property": ["Our DFT code, r²SCAN+rVV10 single point with Bader charges (68 atoms, 50 k-points): 88 s on 16 vCPUs (AMD EPYC)."]}}